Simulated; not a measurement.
{"material": "ScIn₃ on β-Ga₂O₃(001)", "family": "contacts to zinc oxide and gallium oxide", "design": {"semiconductor": "beta-Ga2O3", "face": "(001)", "contact": "ScIn3"}, "name": "ScIn₃ on β-Ga₂O₃(001)", "semiconductor": "beta-Ga2O3", "semiconductor_face": "(001)", "contact": "ScIn3", "contact_structure": "relaxed from COD 1539387", "contact_space_group": "Pm-3m", "spin": "none, so any magnetic order is left out", "terminating_element": null, "segregated_element": null, "method": "Periodic cells of alternating semiconductor and contact, each with two interfaces and its own orientation of the contact, which takes the strain. The learned potential PET-MAD chose each cell's endings and arrangement. The DFT code then relaxed all but the semiconductor's middle in r²SCAN (PAW, 480 eV). A barrier joins r²SCAN's Fermi level to the bulk's HSE06 band edges through the electrostatic potential in that middle. It and the interface energy are means of the cell's two interfaces. The interface energy is against the bulk semiconductor and the strained contact, whose strain energy is the learned potential's, at the chemical potentials given, which are in the middle of any range that is left free, and against the pure element for any added atoms. That with no reservoir has each cell at the potentials that favour it least, of those that the two crystals allow. A relaxation has settled once its forces are under 0.12 eV/Å and the next step promises under 0.03 eV, or once they are under 0.35 eV/Å and two steps have gained under 0.03 eV.", "check_against_measurements": {"summary": "This method failed its comparison with measurements on such contacts. Against published electron barriers of 28 contacts on ZnO and β-Ga₂O₃, it was 0.57 eV off (root mean square), and 0.28 eV too low on average. The difference between two contacts was 0.75 eV off, which is worse than the 0.25 eV of predicting none, as it makes barriers vary with the metal far more than measured ones do. Compounds and interface energies are unchecked. That comparison came before the search was made to favour stoichiometric faces, and a rerun of most of its cases was still worse than predicting none. The calculated gaps of ZnO and β-Ga₂O₃ are only 2.50 and 4.19 eV, against a measured 3.35 (as quoted in Allen's thesis, University of Canterbury, 2008) and 4.88 (as quoted by Mock et al., Physical Review B 96, 245205, 2017), so hole barriers are probably too low. So these values are this method's, and aren't known to be a real contact's.", "properties": {}}, "notes": ["every interface is clean and at 0 K; the search lets the outer 3 to 4 Å of each crystal mix, which for a reactive metal can take up most or all of the contact, as that may be only 11 Å thick", "the search is short and can miss the lowest arrangement, and the barriers have no image lowering or band bending", "the k-mesh is shifted to leave out the zone's centre, so states at a band's very edge aren't sampled; a negative barrier means that the Fermi level lies in the band, and its size is rough", "in choosing the cells, any more or less O than a stoichiometric face has was priced at whichever end of the semiconductor's range of chemical potentials favours it least"], "caution": "Some of these results are doubtful; see the notes after them.", "electron_barrier_eV": -0.04, "hole_barrier_eV": 4.23, "hse06_band_gap_eV": 4.19, "interface_energy_J_per_m2": -2.34, "interface_energy_with_no_reservoir_J_per_m2": -0.32, "values_are": "means over the cells", "cells_without_a_result": 0, "barrier_standard_error_eV": 0.19, "barrier_standard_error_is": "from the 0.27 eV by which such a contact's cells usually scatter", "chemical_potentials_against_the_elements_eV": {"Ga": -2.61, "O": -1.74, "Sc": -0.81, "In": -0.27}, "cells": [{"contact_face": "(100)", "contact_strains_percent": [-3.5, -4.3], "area_angstrom2": 74.5, "formula": "Ga64In37O105Sc16", "electron_barrier_eV": -0.09, "hole_barrier_eV": 4.27, "interface_energy_J_per_m2": -2.53, "rough_electron_barriers_at_the_semiconductors_upper_and_lower_faces_from_the_field_in_its_middle_eV": [-0.18, 0.0], "k_mesh": [4, 2, 1], "largest_force_eV_per_angstrom": 0.117, "relaxation_settled": true, "thickest_mixed_layer_angstrom": 0.5, "contact_atoms": 53, "contact_atoms_over_3.6_angstrom_from_the_semiconductors": 38, "structure_from_the_learned_potential": {"lattice_angstrom": [[-6.077, 0.0, 0.0], [0.0, -12.256, 0.0], [1.512, 3.571, 40.525]], "species": ["In", "In", "In", "In", "In", "In", "In", "In", "In", "In", "O", "In", "Sc", "Sc", "Sc", "Sc", "O", "O", "O", "O", "O", "O", "O", "O", "O", "Ga", "Ga", "Ga", "Ga", "O", "O", "O", "Ga", "Ga", "Ga", "Ga", "O", "O", "O", "O", "O", "O", "O", "O", "Ga", "Ga", "Ga", "Ga", "O", "O", "O", "O", "Ga", "Ga", "Ga", "Ga", "O", "O", "O", "O", "O", "O", "O", "O", "Ga", "Ga", "Ga", "Ga", "O", "O", "O", "O", "Ga", "Ga", "Ga", "Ga", "O", "O", "O", "O", "O", "O", "O", "O", "Ga", "Ga", "Ga", "Ga", "O", "O", "O", "O", "Ga", "Ga", "Ga", "Ga", "O", "O", "O", "O", "O", "O", "O", "O", "Ga", "Ga", "Ga", "Ga", "O", "O", "O", "O", "Ga", "Ga", "Ga", "Ga", "O", "O", "O", "O", "O", "O", "O", "O", "Ga", "Ga", "Ga", "Ga", "O", "O", "O", "O", "Ga", "Ga", "Ga", "Ga", "O", "O", "O", "O", "O", "O", "O", "O", "Ga", "Ga", "Ga", "Ga", "O", "O", "O", "O", "Ga", "Ga", "Ga", "Ga", "O", "O", "O", "O", "O", "O", "O", "O", "Ga", "Ga", "Ga", "Ga", "O", "O", "O", "O", "Ga", "Ga", "Ga", "Ga", "O", "O", "O", "O", "O", "O", "O", "O", "Sc", "Sc", "Sc", "Sc", "In", "In", "In", "In", "In", "In", "In", "In", "In", "In", "Sc", "Sc", "Sc", "Sc", "In", "In", "In", "In", "In", "In", "In", "In", "In", "In", "In", "In", "Sc", "Sc", "Sc", "Sc", "In", "In", "In", "In"], "cartesian_positions_angstrom": [[-0.033, -6.385, -15.867], [-3.005, -6.394, -15.856], [-2.963, -3.18, -15.752], [-0.078, -3.175, -15.748], [-3.016, -9.35, -15.696], [-0.028, -9.342, -15.692], [-6.053, -0.195, -15.497], [-3.069, -0.201, -15.482], [-4.559, -4.698, -13.895], [-4.565, -10.209, -13.232], [-1.521, -5.486, -12.857], [-1.522, -11.385, -12.786], [-1.518, -3.529, -12.676], [-4.556, -1.155, -12.405], [-0.06, -6.823, -12.329], [-2.982, -6.825, -12.328], [-3.05, -2.38, -11.941], [-6.064, -2.377, -11.942], [-4.56, -8.133, -11.911], [-1.52, -8.135, -11.873], [-4.558, -0.086, -10.769], [-1.521, -12.141, -10.739], [-6.04, -6.027, -10.585], [-3.076, -6.028, -10.585], [-1.518, -3.817, -10.169], [-1.519, -8.915, -10.162], [-4.557, -8.852, -10.155], [-3.054, -2.782, -10.098], [-6.059, -2.782, -10.1], [-3.062, -9.916, -10.07], [-6.054, -9.917, -10.071], [-4.557, -3.785, -9.856], [-0.013, -11.833, -9.593], [-3.029, -11.832, -9.592], [-1.52, -5.71, -9.466], [-4.559, -5.673, -9.416], [-3.025, -1.454, -8.842], [-0.015, -1.454, -8.843], [-1.52, -7.611, -8.831], [-4.558, -7.592, -8.801], [-4.557, -11.643, -8.205], [-1.52, -11.633, -8.158], [-0.02, -5.504, -8.088], [-3.019, -5.503, -8.089], [-1.52, -1.253, -7.418], [-4.558, -1.265, -7.418], [-0.001, -7.438, -7.394], [-3.038, -7.438, -7.394], [-1.52, -3.192, -7.221], [-6.075, -9.355, -7.186], [-3.041, -9.356, -7.186], [-4.558, -3.182, -7.139], [-4.558, -10.34, -6.826], [-1.52, -10.329, -6.808], [-3.035, -4.159, -6.784], [-0.004, -4.159, -6.784], [-4.558, -7.058, -6.271], [-3.04, -0.913, -6.279], [-1.52, -7.074, -6.274], [0.001, -0.913, -6.279], [-4.558, -10.778, -5.055], [-3.035, -4.642, -5.038], [-1.52, -10.776, -5.045], [-0.004, -4.642, -5.039], [-4.557, -7.505, -4.484], [-3.038, -1.377, -4.484], [-1.519, -7.505, -4.484], [0.0, -1.377, -4.484], [-4.557, -2.371, -4.196], [-3.038, -8.498, -4.196], [-1.519, -2.371, -4.196], [0.0, -8.498, -4.196], [-4.557, -4.28, -3.866], [-3.038, -10.408, -3.866], [-1.519, -4.28, -3.866], [0.0, -10.408, -3.866], [-4.557, -6.171, -3.178], [-3.038, -0.043, -3.178], [-1.519, -6.171, -3.178], [0.0, -0.043, -3.178], [-4.557, -10.242, -2.462], [-3.038, -4.115, -2.462], [-1.519, -10.242, -2.462], [0.0, -4.115, -2.462], [-4.557, -12.133, -1.775], [-3.038, -6.005, -1.775], [-1.519, -12.133, -1.775], [0.0, -6.005, -1.775], [-4.557, -1.787, -1.445], [-3.038, -7.915, -1.445], [-1.519, -1.787, -1.445], [0.0, -7.915, -1.445], [-4.557, -8.908, -1.156], [-3.038, -2.78, -1.156], [-1.519, -8.908, -1.156], [0.0, -2.78, -1.156], [-4.557, -5.652, -0.616], [-3.038, -11.78, -0.616], [-1.519, -5.652, -0.616], [0.0, -11.78, -0.616], [-4.557, -9.376, 0.616], [-3.038, -3.248, 0.616], [-1.519, -9.376, 0.616], [0.0, -3.248, 0.616], [-4.557, -6.119, 1.156], [-3.038, -12.247, 1.156], [-1.519, -6.119, 1.156], [0.0, -12.247, 1.156], [-4.557, -0.985, 1.445], [-3.038, -7.113, 1.445], [-1.519, -0.985, 1.445], [0.0, -7.113, 1.445], [-4.557, -2.894, 1.775], [-3.038, -9.022, 1.775], [-1.519, -2.894, 1.775], [0.0, -9.022, 1.775], [-4.557, -4.785, 2.462], [-3.038, -10.913, 2.462], [-1.519, -4.785, 2.462], [0.0, -10.913, 2.462], [-4.557, -8.857, 3.178], [-3.038, -2.729, 3.178], [-1.519, -8.857, 3.178], [0.0, -2.729, 3.178], [-4.557, -10.747, 3.866], [-3.038, -4.619, 3.866], [-1.519, -10.747, 3.866], [0.0, -4.619, 3.866], [-4.557, -0.401, 4.196], [-3.038, -6.529, 4.196], [-1.519, -0.401, 4.196], [0.0, -6.529, 4.196], [-4.557, -7.522, 4.484], [-3.038, -1.394, 4.484], [-1.519, -7.522, 4.484], [0.0, -1.394, 4.484], [-4.557, -4.259, 5.046], [-3.038, -10.372, 5.046], [-1.519, -4.259, 5.046], [0.0, -10.372, 5.047], [-4.558, -7.981, 6.281], [-3.038, -1.846, 6.273], [-1.519, -7.981, 6.281], [0.0, -1.847, 6.272], [-4.555, -4.727, 6.796], [-1.518, -4.727, 6.796], [-6.074, -10.833, 6.803], [-3.036, -10.833, 6.803], [-1.518, -11.812, 7.168], [-4.556, -11.812, 7.168], [-6.075, -5.707, 7.19], [-3.037, -5.709, 7.187], [-4.558, -1.477, 7.394], [-1.519, -1.477, 7.394], [-0.0, -7.632, 7.412], [-3.038, -7.633, 7.412], [-4.557, -3.391, 8.117], [-1.519, -3.392, 8.117], [0.001, -9.518, 8.162], [-3.038, -9.519, 8.161], [-6.076, -1.301, 8.816], [-3.038, -1.302, 8.819], [-4.556, -7.462, 8.859], [-1.518, -7.462, 8.859], [-6.076, -3.192, 9.481], [-3.038, -3.189, 9.486], [-1.517, -9.348, 9.547], [-4.557, -9.347, 9.547], [-4.557, -11.236, 9.968], [-1.518, -11.236, 9.968], [-3.038, -5.083, 9.982], [-6.076, -5.085, 9.991], [-4.556, -6.083, 10.087], [-1.519, -6.083, 10.087], [-6.076, 0.028, 10.11], [-3.038, 0.031, 10.11], [-4.561, -2.854, 10.652], [-1.515, -2.855, 10.652], [-3.036, -9.062, 10.767], [-6.075, -9.056, 10.769], [-1.524, -6.85, 11.801], [-4.551, -6.85, 11.801], [-0.001, -0.707, 11.833], [-3.039, -0.707, 11.833], [-1.52, -1.865, 12.317], [-4.555, -1.865, 12.317], [-6.075, -7.97, 12.361], [-3.037, -7.992, 12.367], [-3.038, -4.376, 13.341], [-6.075, -4.395, 13.381], [-1.515, -8.955, 15.023], [-4.57, -8.954, 15.026], [-4.569, -11.932, 15.309], [-1.526, -11.934, 15.323], [-1.533, -2.618, 15.511], [-4.553, -2.614, 15.513], [-4.548, -5.953, 15.485], [-1.545, -5.95, 15.488], [-3.047, -7.376, 17.776], [-0.006, -4.265, 17.84], [-3.044, -1.168, 17.912], [-0.009, -10.361, 17.732], [-0.009, -7.404, 17.708], [-3.046, -4.272, 17.713], [-0.006, -1.129, 17.783], [-3.049, -10.368, 17.589], [-4.561, -8.873, 20.09], [-1.525, -5.831, 20.074], [-4.561, -2.737, 20.095], [-1.536, -11.877, 20.116], [-4.567, -5.833, 20.078], [-1.529, -2.736, 20.097], [-4.556, -11.878, 20.12], [-1.53, -8.872, 20.093], [-3.04, -7.358, 22.41], [-0.004, -4.296, 22.313], [-3.042, -1.19, 22.356], [-0.004, -10.376, 22.427], [-0.004, -7.365, 22.536], [-3.044, -4.319, 22.445], [-0.007, -1.197, 22.422], [-3.044, -10.363, 22.555]]}, "structure_relaxed_in_r2scan": {"lattice_angstrom": [[-6.077, 0.0, 0.0], [0.0, -12.256, 0.0], [1.515, 3.678, 40.487]], "species": ["In", "In", "In", "In", "In", "In", "In", "In", "In", "In", "O", "In", "Sc", "Sc", "Sc", "Sc", "O", "O", "O", "O", "O", "O", "O", "O", "O", "Ga", "Ga", "Ga", "Ga", "O", "O", "O", "Ga", "Ga", "Ga", "Ga", "O", "O", "O", "O", "O", "O", "O", "O", "Ga", "Ga", "Ga", "Ga", "O", "O", "O", "O", "Ga", "Ga", "Ga", "Ga", "O", "O", "O", "O", "O", "O", "O", "O", "Ga", "Ga", "Ga", "Ga", "O", "O", "O", "O", "Ga", "Ga", "Ga", "Ga", "O", "O", "O", "O", "O", "O", "O", "O", "Ga", "Ga", "Ga", "Ga", "O", "O", "O", "O", "Ga", "Ga", "Ga", "Ga", "O", "O", "O", "O", "O", "O", "O", "O", "Ga", "Ga", "Ga", "Ga", "O", "O", "O", "O", "Ga", "Ga", "Ga", "Ga", "O", "O", "O", "O", "O", "O", "O", "O", "Ga", "Ga", "Ga", "Ga", "O", "O", "O", "O", "Ga", "Ga", "Ga", "Ga", "O", "O", "O", "O", "O", "O", "O", "O", "Ga", "Ga", "Ga", "Ga", "O", "O", "O", "O", "Ga", "Ga", "Ga", "Ga", "O", "O", "O", "O", "O", "O", "O", "O", "Ga", "Ga", "Ga", "Ga", "O", "O", "O", "O", "Ga", "Ga", "Ga", "Ga", "O", "O", "O", "O", "O", "O", "O", "O", "Sc", "Sc", "Sc", "Sc", "In", "In", "In", "In", "In", "In", "In", "In", "In", "In", "Sc", "Sc", "Sc", "Sc", "In", "In", "In", "In", "In", "In", "In", "In", "In", "In", "In", "In", "Sc", "Sc", "Sc", "Sc", "In", "In", "In", "In"], "cartesian_positions_angstrom": [[-0.052, -6.491, -15.861], [-2.99, -6.494, -15.86], [-2.949, -3.16, -15.747], [-0.093, -3.158, -15.746], [-2.984, -9.453, -15.788], [-0.059, -9.451, -15.788], [-6.096, -0.216, -15.533], [-3.022, -0.218, -15.53], [-4.558, -4.777, -14.037], [-4.56, -10.249, -13.418], [-1.52, -5.398, -12.797], [-1.52, -11.217, -12.768], [-1.519, -3.436, -12.788], [-4.558, -1.137, -12.436], [-0.06, -6.771, -12.332], [-2.98, -6.771, -12.332], [-3.046, -2.353, -11.922], [-6.069, -2.353, -11.922], [-4.558, -8.06, -11.89], [-1.52, -8.063, -11.833], [-4.558, -0.084, -10.751], [-1.52, -12.151, -10.694], [-6.044, -6.008, -10.556], [-3.072, -6.008, -10.556], [-1.519, -3.796, -10.057], [-1.52, -8.898, -10.166], [-4.558, -8.835, -10.188], [-3.051, -2.776, -10.107], [-6.064, -2.776, -10.107], [-3.062, -9.895, -10.032], [-6.054, -9.895, -10.032], [-4.558, -3.766, -9.821], [-0.009, -11.83, -9.608], [-3.03, -11.83, -9.608], [-1.52, -5.685, -9.471], [-4.558, -5.662, -9.422], [-3.031, -1.456, -8.816], [-0.007, -1.455, -8.816], [-1.519, -7.602, -8.808], [-4.558, -7.593, -8.786], [-4.558, -11.633, -8.188], [-1.519, -11.631, -8.125], [-0.016, -5.501, -8.059], [-3.023, -5.501, -8.059], [-1.519, -1.238, -7.426], [-4.558, -1.255, -7.436], [-0.0, -7.427, -7.408], [-3.038, -7.427, -7.408], [-1.519, -3.173, -7.142], [-6.076, -9.341, -7.129], [-3.04, -9.341, -7.129], [-4.558, -3.168, -7.08], [-4.558, -10.334, -6.83], [-1.519, -10.324, -6.805], [-3.036, -4.151, -6.781], [-0.003, -4.151, -6.781], [-4.558, -7.057, -6.256], [-3.043, -0.905, -6.262], [-1.519, -7.072, -6.259], [0.005, -0.905, -6.262], [-4.558, -10.761, -5.038], [-3.035, -4.631, -5.018], [-1.519, -10.762, -5.024], [-0.003, -4.631, -5.018], [-4.557, -7.505, -4.484], [-3.038, -1.377, -4.484], [-1.519, -7.505, -4.484], [0.0, -1.377, -4.484], [-4.557, -2.371, -4.196], [-3.038, -8.498, -4.196], [-1.519, -2.371, -4.196], [0.0, -8.498, -4.196], [-4.557, -4.28, -3.866], [-3.038, -10.408, -3.866], [-1.519, -4.28, -3.866], [0.0, -10.408, -3.866], [-4.557, -6.171, -3.178], [-3.038, -0.043, -3.178], [-1.519, -6.171, -3.178], [0.0, -0.043, -3.178], [-4.557, -10.242, -2.462], [-3.038, -4.115, -2.462], [-1.519, -10.242, -2.462], [0.0, -4.115, -2.462], [-4.557, -12.133, -1.775], [-3.038, -6.005, -1.775], [-1.519, -12.133, -1.775], [0.0, -6.005, -1.775], [-4.557, -1.787, -1.445], [-3.038, -7.915, -1.445], [-1.519, -1.787, -1.445], [0.0, -7.915, -1.445], [-4.557, -8.908, -1.156], [-3.038, -2.78, -1.156], [-1.519, -8.908, -1.156], [0.0, -2.78, -1.156], [-4.557, -5.652, -0.616], [-3.038, -11.78, -0.616], [-1.519, -5.652, -0.616], [0.0, -11.78, -0.616], [-4.557, -9.376, 0.616], [-3.038, -3.248, 0.616], [-1.519, -9.376, 0.616], [0.0, -3.248, 0.616], [-4.557, -6.119, 1.156], [-3.038, -12.247, 1.156], [-1.519, -6.119, 1.156], [0.0, -12.247, 1.156], [-4.557, -0.985, 1.445], [-3.038, -7.113, 1.445], [-1.519, -0.985, 1.445], [0.0, -7.113, 1.445], [-4.557, -2.894, 1.775], [-3.038, -9.022, 1.775], [-1.519, -2.894, 1.775], [0.0, -9.022, 1.775], [-4.557, -4.785, 2.462], [-3.038, -10.913, 2.462], [-1.519, -4.785, 2.462], [0.0, -10.913, 2.462], [-4.557, -8.857, 3.178], [-3.038, -2.729, 3.178], [-1.519, -8.857, 3.178], [0.0, -2.729, 3.178], [-4.557, -10.747, 3.866], [-3.038, -4.619, 3.866], [-1.519, -10.747, 3.866], [0.0, -4.619, 3.866], [-4.557, -0.401, 4.196], [-3.038, -6.529, 4.196], [-1.519, -0.401, 4.196], [0.0, -6.529, 4.196], [-4.557, -7.522, 4.484], [-3.038, -1.394, 4.484], [-1.519, -7.522, 4.484], [0.0, -1.394, 4.484], [-4.558, -4.276, 5.028], [-3.038, -10.387, 5.028], [-1.519, -4.276, 5.028], [0.0, -10.388, 5.029], [-4.558, -7.99, 6.266], [-3.038, -1.852, 6.254], [-1.519, -7.99, 6.266], [-0.0, -1.852, 6.253], [-4.557, -4.737, 6.799], [-1.519, -4.737, 6.799], [-6.076, -10.839, 6.807], [-3.038, -10.838, 6.806], [-1.52, -11.826, 7.109], [-4.557, -11.826, 7.109], [-6.076, -5.726, 7.131], [-3.038, -5.727, 7.126], [-4.558, -1.491, 7.408], [-1.519, -1.491, 7.408], [-0.0, -7.647, 7.43], [-3.038, -7.647, 7.43], [-4.558, -3.398, 8.09], [-1.519, -3.397, 8.09], [-0.0, -9.526, 8.145], [-3.038, -9.526, 8.145], [-6.077, -1.3, 8.783], [-3.038, -1.303, 8.788], [-4.558, -7.464, 8.84], [-1.519, -7.464, 8.84], [-6.077, -3.202, 9.494], [-3.039, -3.201, 9.504], [-1.518, -9.356, 9.571], [-4.559, -9.356, 9.571], [-4.558, -11.254, 9.938], [-1.519, -11.254, 9.938], [-3.039, -5.108, 9.926], [-6.077, -5.108, 9.942], [-4.557, -6.098, 10.112], [-1.52, -6.098, 10.111], [-6.077, 0.008, 10.12], [-3.039, 0.013, 10.119], [-4.564, -2.842, 10.609], [-1.514, -2.843, 10.609], [-3.039, -9.061, 10.751], [-6.077, -9.058, 10.752], [-1.525, -6.889, 11.789], [-4.554, -6.889, 11.789], [-0.001, -0.755, 11.802], [-3.039, -0.751, 11.804], [-1.525, -1.901, 12.34], [-4.554, -1.901, 12.34], [-6.078, -7.997, 12.406], [-3.039, -8.016, 12.409], [-3.041, -4.33, 13.386], [-6.079, -4.31, 13.56], [-1.504, -8.952, 15.055], [-4.578, -8.952, 15.054], [-4.577, -11.954, 15.263], [-1.51, -11.954, 15.264], [-1.569, -2.609, 15.574], [-4.517, -2.608, 15.574], [-4.518, -5.943, 15.453], [-1.568, -5.943, 15.452], [-3.043, -7.371, 17.79], [-0.005, -4.246, 17.848], [-3.044, -1.139, 17.95], [-0.005, -10.378, 17.734], [-0.005, -7.413, 17.58], [-3.044, -4.272, 17.766], [-0.005, -1.116, 17.739], [-3.043, -10.374, 17.403], [-4.557, -8.879, 20.005], [-1.513, -5.802, 20.051], [-4.562, -2.72, 20.105], [-1.544, -11.891, 20.082], [-4.574, -5.802, 20.051], [-1.526, -2.72, 20.105], [-4.544, -11.891, 20.082], [-1.53, -8.879, 20.005], [-3.044, -7.33, 22.26], [-0.006, -4.294, 22.249], [-3.044, -1.143, 22.381], [-0.006, -10.399, 22.282], [-0.006, -7.382, 22.419], [-3.044, -4.283, 22.445], [-0.007, -1.184, 22.43], [-3.044, -10.306, 22.568]]}}, {"contact_face": "(110)", "contact_strains_percent": [1.5, -3.5], "area_angstrom2": 55.9, "formula": "Ga48In25O78Sc13", "electron_barrier_eV": -0.0, "hole_barrier_eV": 4.19, "interface_energy_J_per_m2": -2.16, "rough_electron_barriers_at_the_semiconductors_upper_and_lower_faces_from_the_field_in_its_middle_eV": [0.26, -0.26], "k_mesh": [4, 4, 1], "largest_force_eV_per_angstrom": 0.072, "relaxation_settled": true, "thickest_mixed_layer_angstrom": 0.0, "contact_atoms": 38, "contact_atoms_over_3.6_angstrom_from_the_semiconductors": 28, "structure_from_the_learned_potential": {"lattice_angstrom": [[4.557, 6.128, 0.0], [-4.557, 6.128, 0.0], [-1.82, -0.262, 40.42]], "species": ["Sc", "Sc", "In", "In", "In", "In", "In", "In", "In", "In", "Sc", "Sc", "Sc", "Sc", "O", "O", "O", "O", "O", "O", "O", "Ga", "Ga", "Ga", "O", "O", "Ga", "Ga", "Ga", "O", "O", "O", "O", "O", "O", "Ga", "Ga", "Ga", "O", "O", "O", "Ga", "Ga", "Ga", "O", "O", "O", "O", "O", "O", "Ga", "Ga", "Ga", "O", "O", "O", "Ga", "Ga", "Ga", "O", "O", "O", "O", "O", "O", "Ga", "Ga", "Ga", "O", "O", "O", "Ga", "Ga", "Ga", "O", "O", "O", "O", "O", "O", "Ga", "Ga", "Ga", "O", "O", "O", "Ga", "Ga", "Ga", "O", "O", "O", "O", "O", "O", "Ga", "Ga", "Ga", "O", "O", "O", "Ga", "Ga", "Ga", "O", "O", "O", "O", "O", "O", "Ga", "Ga", "Ga", "O", "O", "O", "Ga", "Ga", "Ga", "O", "O", "O", "O", "O", "O", "Ga", "Ga", "Ga", "O", "O", "O", "Ga", "Ga", "Ga", "O", "O", "O", "O", "O", "O", "Sc", "Sc", "Sc", "In", "In", "In", "In", "In", "In", "Sc", "In", "Sc", "In", "In", "In", "In", "Sc", "Sc", "In", "In", "In", "In", "In", "In"], "cartesian_positions_angstrom": [[-2.948, 7.041, -17.628], [1.638, 7.045, -17.568], [1.63, 4.07, -17.327], [-2.94, 4.064, -17.321], [-0.672, 8.491, -15.979], [-0.621, 2.422, -15.966], [3.704, 5.446, -15.217], [-0.384, 5.428, -15.123], [-2.936, 7.171, -14.562], [1.634, 7.764, -14.361], [-1.315, 9.318, -13.1], [-0.178, 3.039, -12.992], [-3.02, 5.133, -12.382], [1.502, 5.96, -12.038], [1.538, 3.869, -12.011], [0.04, 10.032, -11.863], [-1.526, 3.925, -11.85], [-3.039, 6.16, -10.742], [2.935, 6.243, -10.741], [0.093, 6.252, -10.73], [0.01, 2.298, -10.167], [1.528, 3.334, -10.127], [0.006, 9.444, -10.095], [-1.519, 3.326, -10.085], [-1.523, 8.427, -10.093], [1.525, 8.465, -9.899], [-0.029, 0.393, -9.611], [-1.498, 6.529, -9.598], [1.518, 6.603, -9.356], [-0.034, 10.806, -8.862], [-1.486, 4.683, -8.854], [1.517, 4.649, -8.845], [-3.042, 6.742, -8.196], [3.057, 6.752, -8.135], [-0.012, 6.75, -8.125], [-3.039, 4.871, -7.416], [3.045, 4.831, -7.401], [-0.005, 4.834, -7.398], [0.001, 2.907, -7.244], [-1.522, 9.037, -7.226], [1.519, 9.067, -7.186], [-3.039, 8.049, -6.831], [3.04, 8.088, -6.792], [-0.002, 8.09, -6.789], [-1.521, 5.199, -6.284], [0.001, 11.327, -6.286], [1.52, 5.192, -6.289], [3.039, 7.609, -5.053], [-0.001, 7.607, -5.05], [-3.04, 7.616, -5.069], [-1.519, 4.751, -4.484], [0.0, 10.878, -4.484], [1.519, 4.751, -4.484], [-1.519, 9.885, -4.196], [0.0, 3.757, -4.196], [1.519, 9.885, -4.196], [-1.519, 7.976, -3.866], [0.0, 1.848, -3.866], [1.519, 7.976, -3.866], [-1.519, 6.085, -3.178], [0.0, 12.213, -3.178], [1.519, 6.085, -3.178], [3.038, 8.141, -2.462], [0.0, 8.141, -2.462], [-3.038, 8.141, -2.462], [3.038, 6.251, -1.775], [0.0, 6.251, -1.775], [-3.038, 6.251, -1.775], [3.038, 4.341, -1.445], [0.0, 4.341, -1.445], [-3.038, 4.341, -1.445], [-1.519, 3.348, -1.156], [0.0, 9.476, -1.156], [1.519, 3.348, -1.156], [-1.519, 6.604, -0.616], [0.0, 0.476, -0.616], [1.519, 6.604, -0.616], [-1.519, 2.88, 0.616], [0.0, 9.008, 0.616], [1.519, 2.88, 0.616], [-1.519, 6.136, 1.156], [0.0, 0.008, 1.156], [1.519, 6.136, 1.156], [3.038, 5.143, 1.445], [0.0, 5.143, 1.445], [-3.038, 5.143, 1.445], [-1.519, 9.361, 1.775], [0.0, 3.233, 1.775], [1.519, 9.361, 1.775], [-1.519, 7.471, 2.462], [0.0, 1.343, 2.462], [1.519, 7.471, 2.462], [-1.519, 3.399, 3.178], [0.0, 9.527, 3.178], [1.519, 3.399, 3.178], [3.038, 7.636, 3.866], [0.0, 7.636, 3.866], [-3.038, 7.636, 3.866], [3.038, 5.727, 4.196], [0.0, 5.727, 4.196], [-3.038, 5.727, 4.196], [-1.519, 4.734, 4.484], [0.0, 10.861, 4.484], [1.519, 4.734, 4.484], [-1.518, 8.006, 5.04], [0.001, 1.873, 5.044], [1.517, 8.004, 5.053], [-1.52, 4.285, 6.281], [-0.001, 10.419, 6.286], [1.52, 4.28, 6.277], [-1.514, 7.525, 6.782], [0.001, 1.384, 6.789], [1.518, 7.564, 6.817], [-3.03, 6.541, 7.164], [3.031, 6.566, 7.179], [0.003, 6.569, 7.2], [0.001, 4.645, 7.397], [3.037, 4.655, 7.409], [-3.038, 4.616, 7.422], [-1.512, 8.862, 8.112], [-0.01, 2.727, 8.114], [1.517, 8.877, 8.162], [1.511, 4.824, 8.827], [-1.477, 4.781, 8.863], [-0.026, 10.937, 8.881], [1.516, 2.853, 9.355], [-0.016, 9.084, 9.561], [-1.467, 2.921, 9.59], [-3.053, 7.115, 9.884], [3.035, 7.157, 9.997], [-0.012, 7.2, 10.041], [-1.522, 6.163, 10.069], [1.51, 6.166, 10.104], [-0.02, 12.266, 10.19], [-1.6, 9.365, 10.711], [1.536, 9.39, 10.72], [0.122, 3.178, 10.747], [-1.536, 5.603, 11.859], [1.337, 5.592, 11.888], [0.064, 11.674, 11.944], [1.576, 3.603, 12.012], [-2.997, 4.33, 12.321], [-0.125, 6.38, 13.013], [-0.205, 0.821, 13.652], [-2.19, 8.319, 14.675], [1.829, 8.359, 14.688], [2.06, 5.261, 15.052], [-2.417, 5.313, 15.177], [-0.183, 3.626, 16.375], [-0.178, 6.782, 16.601], [-0.211, 9.861, 16.539], [-0.209, 0.643, 16.687], [-2.477, 8.305, 18.081], [2.081, 8.313, 18.064], [-2.44, 5.205, 18.216], [2.038, 5.204, 18.181], [-0.2, 9.82, 19.769], [-0.196, 3.671, 19.789], [-0.2, 0.626, 19.744], [-0.199, 6.77, 19.734], [-2.466, 5.235, 21.445], [2.069, 5.233, 21.417], [2.064, 8.337, 21.367], [-2.462, 8.328, 21.374]]}, "structure_relaxed_in_r2scan": {"lattice_angstrom": [[4.557, 6.128, 0.0], [-4.557, 6.128, 0.0], [-1.798, -0.258, 40.334]], "species": ["Sc", "Sc", "In", "In", "In", "In", "In", "In", "In", "In", "Sc", "Sc", "Sc", "Sc", "O", "O", "O", "O", "O", "O", "O", "Ga", "Ga", "Ga", "O", "O", "Ga", "Ga", "Ga", "O", "O", "O", "O", "O", "O", "Ga", "Ga", "Ga", "O", "O", "O", "Ga", "Ga", "Ga", "O", "O", "O", "O", "O", "O", "Ga", "Ga", "Ga", "O", "O", "O", "Ga", "Ga", "Ga", "O", "O", "O", "O", "O", "O", "Ga", "Ga", "Ga", "O", "O", "O", "Ga", "Ga", "Ga", "O", "O", "O", "O", "O", "O", "Ga", "Ga", "Ga", "O", "O", "O", "Ga", "Ga", "Ga", "O", "O", "O", "O", "O", "O", "Ga", "Ga", "Ga", "O", "O", "O", "Ga", "Ga", "Ga", "O", "O", "O", "O", "O", "O", "Ga", "Ga", "Ga", "O", "O", "O", "Ga", "Ga", "Ga", "O", "O", "O", "O", "O", "O", "Ga", "Ga", "Ga", "O", "O", "O", "Ga", "Ga", "Ga", "O", "O", "O", "O", "O", "O", "Sc", "Sc", "Sc", "In", "In", "In", "In", "In", "In", "Sc", "In", "Sc", "In", "In", "In", "In", "Sc", "Sc", "In", "In", "In", "In", "In", "In"], "cartesian_positions_angstrom": [[-2.971, 6.996, -17.561], [1.599, 7.02, -17.514], [1.598, 4.063, -17.3], [-2.963, 4.016, -17.291], [-0.725, 8.515, -15.954], [-0.655, 2.408, -15.958], [3.612, 5.494, -15.106], [-0.376, 5.483, -15.078], [-2.963, 7.193, -14.53], [1.594, 7.904, -14.335], [-1.284, 9.331, -13.09], [-0.177, 3.165, -13.062], [-3.02, 5.145, -12.413], [1.524, 5.977, -12.106], [1.544, 3.879, -11.991], [0.048, 10.058, -11.816], [-1.525, 3.938, -11.82], [-3.029, 6.152, -10.722], [2.935, 6.252, -10.711], [0.119, 6.257, -10.711], [0.019, 2.3, -10.073], [1.533, 3.335, -10.155], [0.016, 9.443, -10.088], [-1.511, 3.318, -10.093], [-1.514, 8.428, -10.053], [1.532, 8.479, -9.822], [-0.022, 0.392, -9.638], [-1.482, 6.521, -9.634], [1.527, 6.595, -9.381], [-0.023, 10.807, -8.834], [-1.483, 4.68, -8.835], [1.525, 4.634, -8.825], [-3.034, 6.735, -8.167], [3.044, 6.739, -8.101], [0.006, 6.739, -8.102], [-3.036, 4.881, -7.43], [3.047, 4.838, -7.412], [-0.002, 4.838, -7.412], [0.002, 2.917, -7.164], [-1.516, 9.046, -7.16], [1.522, 9.082, -7.108], [-3.036, 8.046, -6.836], [3.038, 8.081, -6.795], [0.005, 8.081, -6.795], [-1.517, 5.203, -6.266], [0.002, 11.331, -6.266], [1.522, 5.189, -6.269], [3.038, 7.621, -5.027], [0.001, 7.62, -5.026], [-3.038, 7.63, -5.044], [-1.519, 4.751, -4.484], [0.0, 10.878, -4.484], [1.519, 4.751, -4.484], [-1.519, 9.885, -4.196], [0.0, 3.757, -4.196], [1.519, 9.885, -4.196], [-1.519, 7.976, -3.866], [0.0, 1.848, -3.866], [1.519, 7.976, -3.866], [-1.519, 6.085, -3.178], [0.0, 12.213, -3.178], [1.519, 6.085, -3.178], [3.038, 8.141, -2.462], [0.0, 8.141, -2.462], [-3.038, 8.141, -2.462], [3.038, 6.251, -1.775], [0.0, 6.251, -1.775], [-3.038, 6.251, -1.775], [3.038, 4.341, -1.445], [0.0, 4.341, -1.445], [-3.038, 4.341, -1.445], [-1.519, 3.348, -1.156], [0.0, 9.476, -1.156], [1.519, 3.348, -1.156], [-1.519, 6.604, -0.616], [0.0, 0.476, -0.616], [1.519, 6.604, -0.616], [-1.519, 2.88, 0.616], [0.0, 9.008, 0.616], [1.519, 2.88, 0.616], [-1.519, 6.136, 1.156], [0.0, 0.008, 1.156], [1.519, 6.136, 1.156], [3.038, 5.143, 1.445], [0.0, 5.143, 1.445], [-3.038, 5.143, 1.445], [-1.519, 9.361, 1.775], [0.0, 3.233, 1.775], [1.519, 9.361, 1.775], [-1.519, 7.471, 2.462], [0.0, 1.343, 2.462], [1.519, 7.471, 2.462], [-1.519, 3.399, 3.178], [0.0, 9.527, 3.178], [1.519, 3.399, 3.178], [3.038, 7.636, 3.866], [0.0, 7.636, 3.866], [-3.038, 7.636, 3.866], [3.038, 5.727, 4.196], [0.0, 5.727, 4.196], [-3.038, 5.727, 4.196], [-1.519, 4.734, 4.484], [0.0, 10.861, 4.484], [1.519, 4.734, 4.484], [-1.519, 7.992, 5.018], [0.001, 1.86, 5.022], [1.518, 7.992, 5.028], [-1.519, 4.285, 6.264], [-0.002, 10.42, 6.267], [1.519, 4.28, 6.256], [-1.519, 7.527, 6.788], [0.001, 1.39, 6.793], [1.516, 7.567, 6.819], [-3.034, 6.53, 7.1], [3.03, 6.559, 7.108], [0.002, 6.559, 7.121], [0.002, 4.641, 7.414], [3.035, 4.652, 7.423], [-3.038, 4.611, 7.443], [-1.525, 8.87, 8.082], [0.003, 2.734, 8.087], [1.512, 8.881, 8.132], [1.512, 4.84, 8.796], [-1.48, 4.788, 8.843], [-0.027, 10.942, 8.852], [1.52, 2.849, 9.371], [-0.02, 9.088, 9.584], [-1.462, 2.929, 9.623], [-3.043, 7.097, 9.84], [3.038, 7.153, 9.94], [-0.019, 7.195, 9.965], [-1.517, 6.147, 10.118], [1.507, 6.172, 10.118], [-0.015, 12.269, 10.198], [-1.61, 9.374, 10.678], [1.534, 9.408, 10.688], [0.13, 3.175, 10.709], [-1.517, 5.543, 11.864], [1.321, 5.587, 11.857], [0.072, 11.669, 11.923], [1.582, 3.604, 12.046], [-3.016, 4.305, 12.36], [-0.118, 6.342, 13.098], [-0.136, 0.933, 13.624], [-2.084, 8.3, 14.615], [1.832, 8.307, 14.629], [2.078, 5.217, 15.01], [-2.443, 5.314, 15.165], [-0.198, 3.607, 16.327], [-0.169, 6.756, 16.627], [-0.202, 9.833, 16.547], [-0.237, 0.612, 16.644], [-2.497, 8.303, 18.036], [2.08, 8.307, 18.043], [-2.452, 5.217, 18.193], [2.039, 5.204, 18.158], [-0.212, 9.79, 19.735], [-0.207, 3.65, 19.755], [-0.205, 0.596, 19.741], [-0.201, 6.736, 19.724], [-2.479, 5.198, 21.413], [2.07, 5.2, 21.396], [2.062, 8.298, 21.313], [-2.476, 8.295, 21.315]]}}], "notes_on_the_results": {"notes": ["in cell 1 one or more of the contact's atoms have at least four O neighbours, as in their oxide, which the mixed layer's thickness can miss; the barrier is that of this reacted interface", "in cells 1 and 2 the two interfaces together hold much more O than the semiconductor's formula gives, as the search could add and remove atoms; a real contact with less O to draw on could have another barrier", "at electron barriers under 0.31 eV the Fermi level is inside r²SCAN's own conduction band, whose electrons may hold the barrier up", "a negative interface energy may mean that the two crystals gain by reacting, or may come from where a free chemical potential was put in its range. The barrier is that of the arrangements found, and another search could give a different one", "the search could add or remove atoms at the chemical potentials given, as if from a reservoir, and the interface energy includes what that gained; had the two crystals been their only source, with pure elements left over, the same cells would give −0.32 J/m², or less if those elements reacted in turn", "the valence edge is the highest level on the k-mesh, without spin–orbit coupling, so the gap and the hole barrier may be a little over this method's converged values"]}, "run_times": ["structure search with the learned potential PET-MAD, 2 runs (164 to 222 atoms): 823 to 1,058 s each on 16 vCPUs (AMD EPYC).", "r²SCAN relaxation, 2 runs (164 to 222 atoms): 211 to 483 s each on 16 vCPUs (Intel Xeon).", "r²SCAN single point (222 atoms): 1,072 s on 16 vCPUs (Intel Xeon).", "r²SCAN single point (164 atoms): 228 s on 16 vCPUs (Intel Xeon)."]}